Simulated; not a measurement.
{"formula": "Mn5Al2SiB2", "space_group": "P4/mbm", "property": "orbital make-up of the electronic states", "method": {"name": "r²SCAN, with Löwdin's projections of the states", "program": "our DFT code", "known_error": "In our tests on 61 crystals, our DFT code and VASP agreed within 0.05 eV on a centre and 1 point on a share nine times in ten, but another choice of orbitals often changes a share by 10 to 60% of itself, and typically moves a centre by 0.1 eV, or by 0.3 for an early metal's d and 0.7 for a metal's p."}, "notes": ["Our DFT code projects the states on free atoms' orbitals, made orthogonal by Löwdin's method, and our own script averages over energy, so counts and shares are approximate.", "A shell's centre is the mean energy of the middle 80% of its filled states, over all its element's atoms, and its marks are the means around their 10% and 90% points. Its count includes its share of the bonds, so a formally empty shell has one too.", "Energies are from the Fermi level, and states are counted down to −12 eV, or −17 for Al 3p, Si 3p and B 2p. A shell may have gaps between its marks, so its centre is a mean and needn't be a level. Weight in a distant band can pull a mark far out, and the centre too.", "Densities of states are of both spins, and are converged to about 5%, except beside narrow peaks and in dips. Those at the Fermi level are averaged over about 0.1 eV, so beside a steep edge they take in its tail.", "The rest of the states lies in shells that aren't named, such as most elements' outer s, or in no orbital, as between the atoms. Most metals' empty p shells aren't projected on, so their neighbours' counts and shares take in part of that weight.", "The remaining notes are on the crystal's structure and ground state.", "r²SCAN can give a metal moments that are too large, or that the real one lacks, and can choose the wrong order."], "values": {"filled_shells": {"Mn 3d": {"electrons_per_atom": 6.0, "centre_eV": -2.54, "lower_mark_eV": -5.4, "upper_mark_eV": -0.8}, "Al 3p": {"electrons_per_atom": 2.2, "centre_eV": -4.79, "lower_mark_eV": -9.5, "upper_mark_eV": -1.4}, "Si 3p": {"electrons_per_atom": 2.9, "centre_eV": -4.76, "lower_mark_eV": -8.3, "upper_mark_eV": -2.2}, "B 2p": {"electrons_per_atom": 2.7, "centre_eV": -4.53, "lower_mark_eV": -7.7, "upper_mark_eV": -2.0}}, "states_at_the_fermi_level_per_eV_per_atom": 0.42, "mean_states_per_eV_per_atom_in_ranges_from_the_fermi_level": {"−1.5 to 0 eV": 0.55, "−0.3 to 0 eV": 0.46, "0 to 0.3 eV": 0.44, "0 to 1.5 eV": 0.68}, "shares_at_the_fermi_level_percent": {"Mn 3d": 82, "Al 3p": 6, "B 2p": 3, "Si 3p": 1, "the rest": 8}, "states_at_the_fermi_level_per_eV_per_atom_of_its_element": {"Mn 3d": 0.69, "Al 3p": 0.12, "Si 3p": 0.061, "B 2p": 0.068}}, "structure": {"cell": {"a": 8.757, "c": 2.789}, "sites": [["Mn", "2c", 0, 0.5, 0.5], ["Mn", "8j", 0.0649, 0.2111, 0.5], ["Al", "4g", 0.1785, 0.6785, 0], ["Si", "2a", 0, 0, 0], ["B", "4g", 0.3724, 0.8724, 0]], "relaxed_in": "r²SCAN", "starting_structure": "a calculated one from the Alexandria database"}, "ground_state": {"method": "r²SCAN", "program": "our DFT code", "energy_above_hull_meV_per_atom": 130, "magnetic_order": "ferromagnetic"}, "notes_on_the_results": {"notes": ["Within 1.5 eV of the Fermi level the density of states, per eV and atom and averaged over about 0.1 eV, is highest (1.04) at the lower end of that range. Within 1.5 eV of the Fermi level it is lowest (0.33) at −0.60 eV."]}, "run_times": {"this_property": ["Our DFT code, r²SCAN single point with density of states (20 atoms, 208 k-points, 1,472-point k-mesh for the density of states, spin-polarised): 66 s on 16 vCPUs (Intel Xeon)."]}}